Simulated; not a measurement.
{"formula": "CrNi14Ga", "space_group": "P4/mmm", "property": "magnetocrystalline anisotropy and orbital moments", "method": {"name": "r²SCAN with spin–orbit coupling, in the projected form, by second variation, summed by tetrahedra", "program": "dft", "known_error": "On 20 ferromagnetic metals in our tests, given their measured structures and orders, it had the measured easy direction for 16 and the anisotropy constant within a factor of two for 10, but another order can reverse its sign. r²SCAN has no unique form for spins that can tilt. On 60 random magnets with small cells, in the DFT code but with smearing, older PAW data and coarser k-meshes, the spin–orbit part in its multicollinear form, which we trust less, differed from the projected form's by a median of 21%, and had the other sign for 6. In the projected form, second variation came within 10% of self-consistent runs for 56 of the 58 of those that had both."}, "notes": ["The anisotropy is for 0 K, and includes the dipolar energy. We haven't tested the orbital moments against measurements.", "The remaining notes are on the crystal's structure and ground state.", "r²SCAN puts the magnetic metals Cr, Fe and Co too low in energy beside many of their compounds, so one that has been made can seem unstable, most of all where that element is among its competing phases.", "r²SCAN can give a metal moments that are too large, or that the real one lacks, and can choose the wrong order."], "caution": "Some of these results are doubtful; see the notes after them.", "structure": {"cell": {"a": 4.96, "c": 7.034}, "sites": [["Cr", "1a", 0, 0, 0], ["Ni", "1b", 0, 0, 0.5], ["Ni", "1d", 0.5, 0.5, 0.5], ["Ni", "2e", 0, 0.5, 0.5], ["Ni", "2f", 0, 0.5, 0], ["Ni", "8r", 0.2493, 0.2493, 0.2551], ["Ga", "1c", 0.5, 0.5, 0]], "relaxed_in": "r²SCAN", "starting_structure": "a calculated one from the Alexandria database"}, "values": {"anisotropy_constant_MJ_per_m3": 0.047, "anisotropy_energy_meV_per_magnetic_atom": 0.0039, "easy_axis": "c", "direction_is_clear_of_the_k_point_error": false, "spin_magnetisation_T": 0.37, "orbital_moments_μB": {"spins along c": {"Cr": 0.003, "Ni1": 0.061, "Ni2": 0.057, "Ni3": 0.045, "Ni4": 0.024, "Ni5": 0.04}, "spins along a": {"Cr": 0.006, "Ni1": 0.07, "Ni2": 0.058, "Ni3": 0.048, "Ni4": 0.027, "Ni5": 0.038}}}, "ground_state": {"method": "r²SCAN", "program": "dft", "energy_above_hull_meV_per_atom": 23, "magnetic_order": "ferrimagnetic"}, "notes_on_the_results": {"notes": ["In the calculated order, spins are parallel out to 2.48 Å, and opposed in all of the Cr–Ni5 pairs at 2.51 Å and in none of the Ni5–Ni5 pairs at 3.45 Å. That leaves out the Ni atoms with smaller moments. An element's sites are numbered as they come in the structure. The real crystal's pattern can be another.", "Spin–orbit coupling is added to the collinear state by second variation. In r²SCAN the spin moments within atomic spheres are Cr −2.64, Ni1 1.02, Ni2 0.89, Ni3 0.75, Ni4 0.39, Ni5 0.61 μB. The magnetic atoms are taken to be those of Cr, Ni1, Ni2, Ni3 and Ni5.", "The easy axis comes out as c. Spins at right angles to it, along a, cost 0.0039 meV per magnetic atom more, so K = 0.047 MJ/m³, to within about 0.031 from the k-points and how they are summed. K is too near its error, so which direction is easier isn't settled.", "In meV per magnetic atom, the energy along a less that along c is made of +0.0081 from spin–orbit coupling in second variation with smearing, +0.0014 from removing the smearing and −0.0055 from the dipolar fields between the atoms (without a sample's shape). Half the change in each element's spin–orbit energy is Cr −0.0021, Ni +0.0091, Ga +0.0006. That splits what two elements cause together equally between them, and would add up to the first part if second order were exact.", "Orbital moments are means over a site's atoms, projected on orthogonalised (Löwdin) atomic orbitals, in second variation, and positive where parallel to the atom's spin.", "The anisotropy field 2|K|/M would be 0.323 T and the hardness 0.66, but no field, magnetic hardness or energy product is given as a value, since K's sign isn't settled.", "The dipolar part is summed over the spin density of the run without spin–orbit coupling. It leaves out each atom's field on itself, taking an atom to be all the points that lie nearest to it.", "In its projected form, r²SCAN sees the spin density only along the direction that is being tested, so a tilt of the spins away from that direction has no exchange field.", "The finest k-mesh has 1,728 points. The directions' energies are summed on it by tetrahedra, which have no smearing but converge more slowly with the k-mesh. The density, the spin and orbital moments and the elements' shares have a Gaussian smearing of 0.1 eV. The PAW data and the cutoff, of 528 eV, are the defaults of the DFT code."]}, "run_times": {"this_property": ["r²SCAN single point (16 atoms, 216 k-points, spin-polarised): 74 s on 4 vCPUs (Intel Xeon).", "NumPy and SciPy, dipolar sum over the spin density: 13 s on 4 vCPUs (Intel Xeon).", "r²SCAN single point with force-theorem magnetic anisotropy, continued from the converged state (16 atoms, 216 k-points, 1,728-point k-mesh for the non-self-consistent bands, spin-polarised): 15 min on 4 vCPUs (Intel Xeon).", "Together these used 65 vCPU-minutes."]}}